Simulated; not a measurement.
{"formula": "KHg2AlS4", "space_group": "I222", "property": "effective masses", "method": {"name": "r²SCAN+rVV10 without spin–orbit coupling or phonons, as the bare bands' conductivity masses, averaged over each edge's carriers at 300 K", "program": "The DFT code and BoltzTraP2 26.3.1", "known_error": "In our tests against HSE06 with spin–orbit coupling, r²SCAN's mean masses were 8% off for the electrons of 12 semiconductors and 13% off for the holes of nine, which were mostly too light."}, "notes": ["A carrier's mass is the harmonic mean over directions.", "The distance to the next band is the least at one k-point, among the states within 0.1 eV of the edge.", "Spin–orbit coupling on its heavy atoms can change the masses markedly.", "Coordinates of k are in the reciprocal axes of the conventional cell.", "The remaining notes are on the crystal's structure and ground state.", "The gap in r²SCAN+rVV10 is typically 20 to 30% too narrow, by our tests."], "caution": "Some of these results are doubtful; see the notes after them.", "structure": {"cell": {"a": 6.455, "b": 7.499, "c": 8.321}, "sites": [["K", "2a", 0, 0, 0], ["Hg", "4j", 0, 0.5, 0.185], ["Al", "2c", 0, 0, 0.5], ["S", "8k", 0.2003, 0.1807, 0.3469]], "relaxed_in": "r²SCAN+rVV10", "starting_structure": "a calculated one from the Alexandria database"}, "values": {"electron_mass_mₑ": 0.29, "electron_masses_by_direction_mₑ": {"along a": 0.2, "along b": 0.3, "along c": 0.48}, "electron_density_of_states_mass_mₑ": 0.3, "effective_density_of_conduction_states_at_300_K_per_cm3": 4.1e+18, "conduction_bottom_at": "Γ", "distance_to_the_next_conduction_band_eV": 2.82, "hole_mass_mₑ": 1.8, "hole_masses_by_direction_mₑ": {"along c": 1.3, "along b": 1.8, "along a": 2.5}, "hole_density_of_states_mass_mₑ": 2.0, "effective_density_of_valence_states_at_300_K_per_cm3": 7.3e+19, "valence_top_at": "zone-boundary point k = (0, 0, 1)", "distance_to_the_next_valence_band_eV": 0.16}, "ground_state": {"method": "r²SCAN+rVV10", "program": "dft", "energy_above_hull_meV_per_atom": 33, "magnetic_order": "none"}, "notes_on_the_results": {"notes": ["HSE06 puts the valence top near k = (0.8, 0, 0), so the holes' masses may differ from these."]}, "run_times": {"this_property": ["r²SCAN+rVV10 single point with band energies, 2 runs (8 atoms, 45 k-points): 13 s (bands at 54 k-points) and 26 s (bands at 87 k-points) on 4 vCPUs (Intel Xeon).", "r²SCAN+rVV10 single point with band energies, 4 runs (8 atoms, 45 k-points): from 12 s (bands at 252 k-points) to 23 s (bands at 320 k-points) on 16 vCPUs (Intel Xeon), summing to 65 s.", "BoltzTraP2, band interpolation and Boltzmann transport (8 atoms, 4 bands, 576 irreducible k-points): 39 s on 4 vCPUs (Intel Xeon).", "Together these used 23 vCPU-minutes."]}}